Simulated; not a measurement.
{"formula": "WTeSe", "space_group": "P-6m2", "property": "refractive index and optical absorption", "method": {"name": "r²SCAN with spin–orbit coupling, by independent particles, with the shift that would give HSE06's gap without the coupling, and without excitons, local fields or phonons", "program": "dft", "known_error": "In our tests it missed 15 measured gaps of compounds of Tl, Pb or Bi by 0.4 eV on average, mostly too low, and eight refractive indices were 4% too high."}, "notes": ["Each transition is smeared by 0.1 eV, which limits how well an onset is placed.", "Local fields would lower the index and the absorption most for light polarised perpendicular to its layers. In our tests on four layered semiconductors, that index less the one within the layers was 0.2 to 0.6 too high, so a large birefringence may be half the real one, and a small one many times too small or of the wrong sign.", "The remaining notes are on the crystal's structure and ground state.", "The ground state's two gaps alone don't show whether spin–orbit coupling has inverted the bands.", "Without spin–orbit coupling, a narrow gap in r²SCAN+rVV10 of a compound of Sb, Te, Hg or Tl can be too wide as well as too narrow.", "With spin–orbit coupling a gap in r²SCAN+rVV10 is usually too narrow, unless the bands are inverted, so it needn't be nearer the real one than the gap without."], "caution": "Some of these results are doubtful; see the notes after them.", "structure": {"cell": {"a": 3.412, "c": 13.705}, "sites": [["W", "1a", 0, 0, 0], ["W", "1d", "1/3", "2/3", 0.5], ["Te", "2g", 0, 0, 0.365], ["Se", "2h", "1/3", "2/3", 0.1188]], "relaxed_in": "r²SCAN+rVV10", "starting_structure": "a calculated one from the Alexandria database"}, "values": {"refractive_index_at_long_wavelengths": 3.71, "electronic_permittivity": 13.8, "refractive_index_at_589_nm": 4.24, "refractive_index_at_589_nm_by_polarisation": {"across c": 4.54, "along c": 3.62}, "birefringence_at_long_wavelengths": 0.774, "birefringence_at_589_nm": 0.914, "abbe_number": null, "onset_of_direct_absorption_at_1_per_μm_eV": 1.31, "onset_above_band_gap_eV": 0.67, "onset_of_direct_absorption_at_10_per_μm_eV": 1.69, "direct_absorption_at_589_nm_per_μm": 20, "efficiency_of_an_ideal_solar_cell_0.5_μm_thick_by_direct_absorption_percent": 12.8}, "ground_state": {"method": "r²SCAN+rVV10", "program": "dft", "energy_above_hull_meV_per_atom": 49, "magnetic_order": "none"}, "notes_on_the_results": {"notes": ["Every transition is moved up by 0.28 eV, which without the coupling would make the least direct gap 0.89 eV, as in HSE06. The coupling narrows r²SCAN's least direct gap by 0.26 eV, to 0.36 eV, which the shift makes 0.64 eV. It narrows r²SCAN's band gap by 0.26 eV, and the same change turns the 0.89 eV in HSE06 into 0.64 eV.", "Direct absorption that is under 1 per μm, but can still matter in a thick piece, begins at the least direct gap of 0.64 eV. The absorption at 589 nm is rough: near that height above the edge, a sum on this k-mesh without the coupling is up to 20% off the converged absorption. The absorption that is given below without the coupling is the converged one.", "Some polarisation reaches 1 per μm at 1.29 eV, and at 1.58 eV all of them do, a spread of 0.29 eV. By axis, it is first reached at 1.29 eV across c and 1.58 eV along c.", "Up to 8 eV, the mean ε₂, smoothed by 0.1 eV, has peaks of 15 at 2.9 eV, 13 at 4.0 eV and 15 at 4.9 eV.", "Light of 589 nm lies above the direct gap, so the index there is the real part of a complex one, which we haven't tested and which can change fast with the wavelength. The mean index rises by 0.0629 from 656 to 486 nm, for an Abbe number of 51.3, which doesn't count, since the crystal absorbs at or near those wavelengths.", "Sunlight (AM1.5G) offers 61.1 mA/cm² above the band gap of 0.64 eV, of which a film 500 nm thick on a mirror, with no reflection at its front, absorbs 39.0. With only the radiative loss of a perfect absorber with that gap, a film's efficiency would be 12.8%.", "Without the coupling, by the same functional and shift, absorption would reach 1 per μm at 1.54 eV, which is 0.65 eV above its band gap of 0.89 eV; the spread between polarisations would be 0.41 eV; at 589 nm the absorption would be 20 per μm and the index 4.25; a film's efficiency would be 16.7%.", "The onsets share the error of HSE06's gap. In our tests on 27 semiconductors to which it gave under 1 eV, HSE06 missed the measured gap by 0.2 eV on average.", "The remaining notes are on the crystal's structure and ground state.", "Another structure of this formula, one from Alexandria in space group C2/m, lies 34 meV per atom below the crystal."]}, "run_times": {"this_property": ["r²SCAN single point, 2 runs (6 atoms): 6 s (98 k-points) and 10 s (363 k-points) on 4 vCPUs (AMD EPYC).", "r²SCAN single point with band energies, 2 runs (6 atoms, 243 k-points): 10 s (bands at 18 k-points) and 18 s (bands at 98 k-points) on 4 vCPUs (AMD EPYC).", "HSE06 single point with band energies (6 atoms, 128 k-points, bands at 4 k-points): 29 s on 16 vCPUs (AMD EPYC).", "HSE06 single point (6 atoms, 128 k-points): 14 s on 16 vCPUs (AMD EPYC).", "r²SCAN+SOC single point with band energies (6 atoms, 128 k-points, with a search for the band edges over many further k-points): 10 s on 16 vCPUs (AMD EPYC).", "r²SCAN+SOC single point with independent-particle optics (6 atoms, 300 k-points, 37,500-point k-mesh for the optics, 166 bands): 12 min on 16 vCPUs (AMD EPYC).", "r²SCAN single point with independent-particle optics (6 atoms, 300 k-points, 37,500-point k-mesh for the optics, 83 bands): 1.9 min on 16 vCPUs (AMD EPYC).", "r²SCAN single point with independent-particle optics (6 atoms, 300 k-points, 83 bands, k·p interpolation between the k-points): 33 s on 4 vCPUs (AMD EPYC).", "Together these used 4.0 vCPU-hours."]}}